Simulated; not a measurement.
{"formula": "Sc3ZrO6", "space_group": "P2_1/m", "property": "optical response and colour of a metal", "method": {"name": "r²SCAN", "program": "dft", "known_error": "In our tests on 21 metals, its reflectance near 633 nm missed the measured one by 4 percentage points in the median, but by 19 to 28 in copper, TiN and AuAl₂, and in an earlier test by 38 in VN."}, "notes": ["The spectrum is that of independent particles, without local fields or spin–orbit coupling. The free electrons' damping isn't calculated, but taken as 0.1 eV. The transitions between bands are smeared by 0.1 eV, and their lifetimes, which would smooth peaks and dips, are left out.", "A reflectance is a flat surface's at normal incidence, and the colour is that of its mirror reflection in daylight. They and ε are means over polarisations. The film is free-standing and has that mean ε, and the sunlight is AM1.5G. The sphere is far smaller than the wavelength, and a value for a range is a mean over photon energy. The dip is the lowest clear local minimum from 390 to 750 nm, and its place is only rough.", "The lowest plasmon is taken as the first energy at which ε₁ rises through zero with an ε₂ under 2, or under 5 if that zero is sharp. The strongest peak of energy loss can lie far higher. Over 8 eV ε₁ often grazes zero, so the plasmon can be many eV wide, and another zero could have counted. Its energy hasn't been tested against measurement."], "caution": "Some of these results are doubtful; see the notes after them.", "values": {"unscreened_plasma_energy_of_free_electrons_eV": 1.95, "least_unscreened_plasma_energy_over_polarisations_eV": 0.53, "polarisation_of_plasmon_and_onset": "in the direction in which the crystal conducts best", "lowest_plasmon_eV": 12.96, "interband_onset_eV": 0.75, "reflectance_percent": {"450 nm": 8, "550 nm": 17, "633 nm": 19, "650 nm": 20}, "permittivity_at_633_nm": {"ε1": 2.6, "ε2": 4.2}, "dip_in_reflectance": {"wavelength_nm": 430, "reflectance_percent": 8}, "interband_ε2": {"0.5 eV": 0.34, "0.75 eV": 0.81, "1 eV": 1.6, "1.25 eV": 3.7, "1.5 eV": 5.1, "2 eV": 3.8, "3 eV": 0.53, "5 eV": 0.51}, "colour_CIELAB": {"L*": 47, "a*": -3, "b*": 18, "C*": 19}, "sunlight_absorbed_by_an_opaque_piece_percent": 76, "daylight_through_a_10_nm_film_percent": 74, "width_of_hyperbolic_range_eV": 0.75, "absorption_of_a_small_sphere_in_water_um2_per_um3": {"400 to 700 nm": 11, "700 to 1350 nm": 12}, "mean_interband_ε2_from_800_to_2500_nm": 2.3}, "structure": {"cell": {"a": 8.507, "b": 3.117, "c": 8.731, "beta": 107.01}, "sites": [["Sc", "2e", 0.0669, 0.25, 0.169], ["Sc", "2e", 0.3308, 0.25, 0.9165], ["Sc", "2e", 0.8217, 0.25, 0.4909], ["Zr", "2e", 0.451, 0.25, 0.3085], ["O", "2e", 0.0319, 0.25, 0.3929], ["O", "2e", 0.097, 0.25, 0.9338], ["O", "2e", 0.3848, 0.25, 0.5347], ["O", "2e", 0.5789, 0.25, 0.9077], ["O", "2e", 0.6867, 0.25, 0.2468], ["O", "2e", 0.762, 0.25, 0.7239]], "relaxed_in": "r²SCAN", "starting_structure": "a calculated one from the Alexandria database"}, "ground_state": {"method": "r²SCAN", "program": "dft", "energy_above_hull_meV_per_atom": 70, "magnetic_order": "none"}, "notes_on_the_results": {"notes": ["The free electrons' plasma energy is 1.95 eV (3.3 along b, 0.6 perpendicular to the ab plane and 0.5 along a). The plasmon is given for light polarised in the direction in which the crystal conducts best. That polarisation's ε₁ first rises through zero at 1.28 eV, but with an ε₂ of 3.1 that is too damped to count as a plasmon. With such a loss a zero counts only if its width is under a fifth of its energy, and this one's width is 0.84 eV. The lowest zero that is sharp, or has little loss, is the plasmon at 12.96 eV.", "Up to 8 eV, the mean ε₂ of the transitions between bands has a local peak of 5.1 at 1.5 eV. For light polarised in the direction in which the crystal conducts best, the ε₂ of the transitions between bands first reaches 1 at 0.75 eV. A clear window, in which it stays under 1 just above the plasmon, is looked for only where the plasmon lies under 5 eV.", "At 633 nm, by axis, ε is 1.0 + 1.8i along b, 2.5 + 5.5i along a and 4.2 + 5.3i perpendicular to the ab plane. Depending on the polarisation, the reflectance runs from 10 to 35%, a contrast of 25 points.", "Between 0.5 and 5 eV, a small sphere of it in water absorbs with its most prominent peak at 2.42 eV, where its cross-section for each volume is 17 μm² per μm³ and ε is −0.13 + 3.9i for the polarisation that absorbs most. The sphere's plasmon needs ε₁ near −3.5 and a small ε₂.", "From 0.32 eV to 1.07 eV the crystal is hyperbolic: ε₁ is negative for one polarisation and positive for another, and in both larger in size than ε₂. The loss matters least at 0.60 eV, where ε is −22 + 5.0i along b and 8.0 + 0.36i nearly perpendicular to the bc plane. Its lower end is set by the positive ε₁, and just beyond it ε is 4.4 + 4.4i nearly perpendicular to the bc plane. Its upper end is set by the negative ε₁, and just beyond it ε is −2.5 + 2.6i along b.", "Its free electrons move almost only along one direction. Such a metal often opens a gap by a Peierls distortion, which needs a larger cell or less symmetry than the relaxation allows."]}, "run_times": {"this_property": ["r²SCAN single point with independent-particle optics (20 atoms, 280 k-points, 113 empty bands): 40 min on 16 vCPUs (AMD EPYC)."]}}